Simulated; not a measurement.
{"formula": "CaRu(PO4)2", "space_group": "C2/m", "property": "effective masses", "method": {"name": "r²SCAN without spin–orbit coupling or phonons, as the bare bands' conductivity masses, averaged over each edge's carriers at 300 K", "program": "The DFT code and BoltzTraP2 26.3.1", "known_error": "We have no test on magnets or on bands as narrow as its electrons' and holes', whose masses depend strongly on the functional, and whose real carriers often hop as small polarons."}, "notes": ["A carrier's mass is the harmonic mean over directions.", "The distance to the next band is the least at one k-point, among the states within 0.1 eV of the edge.", "The masses are averaged over magnetic domains.", "The moments are held in their order, which a real crystal may have lost at 300 K. Another order, even of nearly the same energy, can halve or double a heavy mass.", "Values are capped at 50 mₑ. A heavier mass is only rough, and the interpolation's noise can make it far too light.", "The remaining notes are on the crystal's structure and ground state.", "r²SCAN can choose the wrong magnetic order, or give one to a crystal that really has none."], "caution": "Some of these results are doubtful; see the notes after them.", "values": {"electron_mass_mₑ": 14, "electron_masses_by_direction_mₑ": {"along a": 7.0, "along b": 15, "normal to the ab plane": "over 50"}, "electron_density_of_states_mass_mₑ": 14, "effective_density_of_conduction_states_at_300_K_per_cm3": 1.4e+21, "distance_to_the_next_conduction_band_of_its_spin_eV": 0.04, "hole_mass_mₑ": 9.0, "hole_masses_by_direction_mₑ": {"normal to the ab plane": 6.2, "along b": 7.6, "along a": 24}, "hole_density_of_states_mass_mₑ": 8.0, "effective_density_of_valence_states_at_300_K_per_cm3": 5.7e+20, "distance_to_the_next_valence_band_of_its_spin_eV": 0.46}, "structure": {"cell": {"a": 7.902, "b": 5.249, "c": 7.035, "beta": 92.2}, "sites": [["Ca", "2a", 0, 0, 0], ["Ru", "2c", 0, 0, 0.5], ["P", "4i", 0.3627, 0, 0.722], ["O", "4i", 0.243, 0, 0.5436], ["O", "4i", 0.2828, 0, 0.9115], ["O", "8j", 0.0243, 0.2564, 0.2899]], "relaxed_in": "r²SCAN", "starting_structure": "a calculated one from the Open Quantum Materials Database"}, "ground_state": {"method": "r²SCAN", "program": "dft", "energy_above_hull_meV_per_atom": 17, "magnetic_order": "antiferromagnetic"}, "notes_on_the_results": {"notes": ["Electrons: 6.95 mₑ along a, 14.9 along b and 140 normal to the ab plane, with a harmonic mean of 13.8. Their density-of-states mass, with all bands and valleys, is 14.4 mₑ. At the edge's own wavevector, the next band of its spin lies 0.30 eV higher. Among the states within 0.1 eV of the edge, that vertical distance falls to about 0.04 eV.", "The gap of these bands, 0.85 eV, is well under HSE06's, 2.45, so their edges may be other states than the real ones, or have other shapes.", "The magnetic cell is twice as large as the crystal's primitive cell. That folds the bands, so the next band can be the same one, brought from another wavevector.", "The remaining notes are on the crystal's structure and ground state.", "Without a U, the gap in r²SCAN of a compound with moments on an open d shell can be several times too narrow.", "The ground state leaves out spin–orbit coupling, which is strong on Ru, and can change or remove the moments, and with them the order and any gap."]}, "run_times": {"this_property": ["r²SCAN single point with band energies, 5 runs (24 atoms, 144 k-points, spin-polarised): from 26 s (bands at 14 k-points) to 94 s (bands at 320 k-points) on 16 vCPUs (AMD EPYC), summing to 5.1 min.", "BoltzTraP2, band interpolation and Boltzmann transport (24 atoms, 6 bands, 359 irreducible k-points): 8 s on 4 vCPUs (Intel Xeon).", "Together these used 82 vCPU-minutes."]}}